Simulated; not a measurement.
{"material": "amorphous Si₃₇Se₆₃", "nominal_atomic_percent": {"Se": 63.0, "Si": 37.0}, "how_its_cells_were_made": "A learned potential (a NEP) cooled 6 melts of about 100 atoms (starting temperature 1200 K) at 0.7 K/ps, under 0.3 GPa, and another, PET-MAD, annealed them. VASP, in r²SCAN+rVV10 without spin, then relaxed each glass's atoms and volume at 0 K. The melts were cooled under a load, which was chosen to bring six trial glasses near their measured densities. So fast a quench leaves more disorder than a real glass has, and the composition may really crystallise or unmix.", "cell": "Number 6 of 6. One cell's values scatter about the glass's.", "atoms_in_the_cell": {"Se": 63, "Si": 37}, "structure": {"method": "A learned potential's quench, last relaxed in r²SCAN+rVV10 by our DFT code.", "cubic_cell_side_angstrom": 14.611, "positions_angstrom": {"Se": [[12.8, 12.67, 8.45], [2.02, 2.41, 7.53], [5.52, 12.54, 14.56], [10.44, 12.82, 3.48], [9.16, 12.15, 0.07], [9.07, 8.37, 5.74], [9.07, 5.35, 8.03], [6.73, 9.14, 14.49], [9.62, 13.01, 6.98], [12.61, 10.25, 5.67], [8.16, 1.55, 7.15], [4.26, 0.85, 2.23], [9.17, 5.78, 0.38], [3.58, 8.02, 9.55], [5.03, 0.74, 9.08], [6.28, 5.84, 6.0], [13.85, 11.53, 2.72], [14.37, 7.81, 3.26], [5.16, 9.15, 5.75], [1.28, 14.44, 4.82], [10.52, 9.09, 13.55], [11.61, 1.02, 5.68], [11.6, 5.8, 12.45], [5.73, 4.12, 0.7], [14.6, 9.45, 10.21], [1.84, 12.24, 11.96], [10.82, 1.11, 9.56], [14.58, 0.56, 10.13], [7.61, 14.54, 3.87], [5.11, 1.79, 5.5], [12.42, 14.6, 0.9], [7.22, 11.01, 3.16], [13.5, 3.81, 8.14], [3.62, 0.27, 13.18], [1.82, 9.82, 5.29], [8.05, 10.9, 11.42], [1.15, 6.46, 6.7], [1.75, 13.06, 1.19], [1.87, 12.39, 8.04], [4.6, 4.54, 8.86], [2.03, 8.53, 12.91], [4.47, 5.99, 12.45], [1.2, 5.71, 10.54], [1.89, 3.33, 0.34], [3.27, 4.26, 3.63], [7.97, 7.06, 11.81], [7.02, 7.27, 2.9], [13.98, 10.75, 13.97], [3.17, 6.81, 1.24], [12.45, 3.95, 1.13], [6.19, 12.58, 6.82], [6.37, 2.77, 11.68], [2.48, 2.66, 11.12], [13.85, 3.83, 4.62], [6.95, 8.46, 8.78], [9.53, 4.88, 4.23], [12.03, 6.7, 6.27], [10.24, 2.4, 13.53], [10.58, 9.46, 2.54], [10.4, 8.68, 9.3], [13.97, 1.84, 13.01], [3.89, 10.01, 2.16], [11.88, 13.37, 12.1]], "Si": [[8.13, 6.5, 4.77], [5.03, 3.89, 13.15], [4.04, 10.52, 4.36], [3.55, 4.55, 1.38], [14.32, 9.89, 4.19], [0.61, 12.69, 13.82], [8.54, 10.25, 13.55], [12.5, 14.24, 10.09], [12.26, 2.04, 14.53], [5.37, 7.22, 4.45], [8.43, 8.85, 10.44], [10.22, 0.57, 7.43], [5.34, 0.02, 4.06], [1.5, 7.46, 4.69], [3.8, 13.9, 0.62], [3.76, 0.99, 7.17], [5.93, 10.75, 1.31], [13.74, 5.3, 6.39], [0.46, 0.95, 6.64], [0.74, 10.25, 12.23], [9.29, 11.31, 2.2], [8.91, 7.6, 7.88], [13.3, 2.42, 6.33], [0.13, 13.89, 8.24], [9.79, 6.99, 13.14], [4.6, 2.68, 10.2], [10.64, 4.69, 6.36], [3.2, 2.51, 13.28], [1.62, 7.94, 10.73], [7.8, 14.13, 6.15], [2.79, 13.64, 6.35], [13.5, 14.27, 13.49], [3.5, 5.87, 10.35], [3.34, 6.55, 3.5], [4.57, 12.7, 5.2], [10.86, 4.5, 14.19], [11.81, 11.03, 3.65]]}}, "density": {"method": "The volume that VASP's r²SCAN+rVV10 gave after the learned potential's quench.", "known_error": "It was about 4% under the measured density in 32 chalcogenide glasses and films.", "g_per_cm3": 3.2}, "thermal_conductivity": {"method": "Calculated by the harmonic theory of Allen and Feldman, in r²SCAN+rVV10 without spin, by our plane-wave PAW DFT code. That relaxed the cell's atoms again at its volume, to 0.003 eV/Å, and found its force constants by perturbation theory, at 300 eV and Γ. They were interpolated to 4×4×4 wavevectors, with the long-ranged forces of the Born charges. A mode's diffusivity sums its couplings to the others by the heat flux, and we gave that sum's delta function a Gaussian's standard deviation of 0.52 meV, which is four spacings of the lower half of the modes. The modes have Bose–Einstein statistics, and the structure is frozen at every temperature. Anharmonicity, the long free paths of sound waves, any electrons' heat and a film's interfaces are left out.", "known_error": "It usually reads low, and it failed its check on changes. For about 35 chalcogenide glasses and films at room temperature, it gave a median of about 0.75 of the measured value, and 0.6 to 1.15 for eight in ten. Most bulk selenides read about 0.7, as did Ge₂Sb₂Te₅, the best-measured film, while one laboratory's films and two Te-rich glasses mostly read high. It followed the changes among bulk Ge–Ga–Se glasses, but among like tellurides it did worse than assuming none. Other temperatures are unchecked, and many such glasses soften or crystallise below 600 K.", "at_300_k_w_per_m_k": 0.186, "along_x_y_and_z_at_300_k_w_per_m_k": [0.213, 0.183, 0.162], "by_temperature_w_per_m_k": {"100 K": 0.145, "150 K": 0.164, "200 K": 0.175, "250 K": 0.182, "300 K": 0.186, "400 K": 0.191, "500 K": 0.194, "600 K": 0.196}}, "dielectric_response": {"method": "Perturbation theory in r²SCAN+rVV10 by our DFT code, on one shifted k-point, with the ions' part from the harmonic modes at Γ. One soft mode can dominate that part in a cell.", "known_error": "These weren't checked against measurements, and defect levels in a quenched cell's gap can inflate them. In 99 chalcogenide cells the electronic constant was a median 6% above that of a method in VASP, and the static one 9%.", "electronic_dielectric_constant": 4.76, "static_dielectric_constant": 6.27, "mean_born_charges_e": {"Se": -1.16, "Si": 1.97}}, "run_times": ["r²SCAN+rVV10 relaxation, perturbation theory with a field and Allen–Feldman sums in our DFT code (100 atoms): 811 s on 16 vCPUs (AMD EPYC)."]}